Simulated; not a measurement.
{"formula": "La4RhSi3", "space_group": "Pmm2", "property": "magnetic moments under pressure", "method": {"name": "r²SCAN, from cells of slightly less and more volume with the shape and atoms relaxed, at 0 K", "program": "dft", "known_error": "In our tests of r²SCAN on three strongly magnetic metals, the net moment's fall with pressure was within 12% of the measured one in two of them, but three times too small in YFe₂, and in 29 crystals whose d ln m/d ln V was 1 or more, another meta-GGA found no magnetic order in half, and typically differed by a factor of two in the rest."}, "notes": ["The remaining notes are on the crystal's structure and ground state.", "r²SCAN can give a metal moments that are too large, or that the real one lacks, and can choose the wrong order."], "caution": "The crystal's structure or ground state is in some doubt; see the notes after the results.", "values": {"log_moment_slope_with_log_volume": 5.45, "hydrostatic_bulk_modulus_GPa": 60.3}, "structure": {"cell": {"a": 4.077, "b": 4.48, "c": 11.182}, "sites": [["La", "1a", 0, 0, 0], ["La", "1b", 0, 0.5, 0.4904], ["La", "1c", 0.5, 0, 0.7066], ["La", "1d", 0.5, 0.5, 0.216], ["Rh", "1a", 0, 0, 0.2801], ["Si", "1b", 0, 0.5, 0.7868], ["Si", "1c", 0.5, 0, 0.4102], ["Si", "1d", 0.5, 0.5, 0.9173]], "relaxed_in": "r²SCAN", "starting_structure": "a calculated one from the Alexandria database"}, "ground_state": {"method": "r²SCAN", "program": "dft", "energy_above_hull_meV_per_atom": 69, "magnetic_order": "ferromagnetic", "kind_of_order_is_decided_in_this_method": false}, "notes_on_the_results": {"notes": ["With 2% less and more volume (steps of 0.02 in ln V), and the shape and atoms relaxed, in the same magnetic order, the pressure changes by +1.27 and −1.14 GPa, which is a bulk modulus of 60.3 GPa. Each 1% of volume changes a by 0.02%, b by 0.14% and c by 0.84%.", "The integral of the spin density's size, which is 0.15 μB per atom, changes by −12.02% when squeezed and by +9.76% when stretched, so d ln m/d ln V is 5.45. The net moment changes by −0.312 and +0.181 μB per formula unit.", "The remaining notes are on the crystal's structure and ground state.", "The magnetic order is undecided, since the lowest states are too close to rank with confidence."]}, "run_times": {"this_property": ["r²SCAN relaxation in a fixed cell, 8 runs (8 atoms, 432 k-points, spin-polarised): from 1.9 min (3 steps) to 4.3 min (4 steps) on 16 vCPUs (Intel Xeon), summing to 23 min."]}}